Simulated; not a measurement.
{"fragment": "cyclo[C(CH3)(SiH3)CHCHCHCH]", "formula": "SiC6H10", "face": "ScSi(010)", "about": "Part of a network of reactions for the thermal atomic layer deposition of ScSi on itself. The slab was cut from the crystal at rev-vdW-DF2's lattice (a = 3.975, b = 9.870, c = 3.658 Å), and is 7.6 Å thick, with its lowest 50% of atoms held and Sc and Si outermost. In rev-vdW-DF2 it had the lowest surface energy of 26 endings of 9 low-index faces that aren't polar, each in its smallest cell, at chemical potentials midway between those of the film's equilibria with its two neighbouring solids. In rev-vdW-DF2's tests of this slab with Cl, CO and an adatom, a finer k-mesh than the energies' moved an energy of adsorption by up to 0.01 eV (0.6%), a wider cell (where the site was the same) by 0.007 eV (0.3%), and more held layers by 0.02 eV (1.1%), where the percentages are of those energies' mean size. Its low work function can bring the program's warning of density in the vacuum, but 7.5 Å more vacuum moved the energies of HN(CH₃)₂, CH₃ and Br by at most 0.001 eV (0.1% of their binding).", "method": "Plane-wave PAW DFT. rev-vdW-DF2 made the structures and vibrations, from starts that learned potentials proposed, and r²SCAN+rVV10, optB88-vdW and RPBE are single points on those structures. optB88-vdW is close kin to rev-vdW-DF2, so their agreement shows little, and RPBE has no dispersion, so it binds large fragments too weakly. A star marks what is adsorbed. Each fragment is alone in its cell on a clean face, where a film that grows is crowded and rough. Energies are electronic, with no zero-point energy unless they say so. The slab is Sc32Si32, with its lowest 32 atoms held, in a cell of 1.16 nm² by 25 Å, with a dipole correction. Its k-mesh is 2×2 shifted for structures and 3×3 for energies, which are extrapolated from a Gaussian smearing of 0.2 eV. Each energy had a search for lower electronic states. rev-vdW-DF2's also tested for a magnet, and the other methods have spin only where it found one. Free molecules and solids were relaxed in rev-vdW-DF2 too, in cells and meshes of their own, and each method has one cutoff for them and the slab. Atoms count as bonded within 1.22 times the sum of their covalent radii plus 0.1 Å, and hollows of different stacking aren't told apart. Wavenumbers are with the slab held still, so by the reduced mass the stretch of a bond to one of its atoms is too low, by up to about half where that atom is much the lighter.", "search": "The learned potential PET-MAD relaxed 112 starts, which were made by bringing the free molecule down onto the face, and as that could put its centre on the slab, 72 more that were docked. It then tried 96 changes to the lowest. Another learned potential relaxed 144 more starts. DFT relaxed 5 of the proposed structures.", "known_errors": ["Against 9 binding energies of H, O and small molecules on Ru, Rh and Ir, derived from measurements, the mean absolute error was 0.33 eV (29% of the mean size) in rev-vdW-DF2, 0.49 (43%) in r²SCAN+rVV10, 0.33 (29%) in optB88-vdW and 0.29 (25%) in RPBE. In rev-vdW-DF2, all of them were too strong. RPBE's error is mostly that of NH₃ and two alkanes, which it binds too weakly or not at all. In rev-vdW-DF2, 7 differences between them of over 0.2 eV (0.61 on average) were 25% off, and 100% had the right sign. So rev-vdW-DF2 missed our pass mark (0.2 eV and 25%, with differences under 50% off and 85% right in sign). Trends between faces are barely tested. No measured case had a halogen, a precursor or a large ligand, or was on Mo or a compound.", "A random 75 early fragments were searched again, about three times as hard and from another seed. In rev-vdW-DF2 that found a state over 0.1 eV lower (3% of a mean formation energy) in 6 of them, by at most 0.8 eV. The larger ones among them had had about 50 to 65 starts on PET-MAD, where later ones have 112."], "first_starts_that_became_something_else_on_PET-MAD": {"cyclo[C(CH3)(SiH2)CHCHCHCH]* + H*": 13}, "adsorption_energy_eV": {"reaction": "cyclo[C(CH3)(SiH3)CHCHCHCH](g) → cyclo[C(CH3)(SiH3)CHCHCHCH]*", "rev-vdW-DF2": -2.1, "r²SCAN+rVV10": -2.22, "optB88-vdW": -2.18, "RPBE": -0.74, "range": "1.48 eV, 82% of their mean size (0.12 eV without RPBE)", "signs": "agree"}, "formation_energy_eV": {"reaction": "6 CH4(g) + SiH4(g) → cyclo[C(CH3)(SiH3)CHCHCHCH]* + 9 H2(g)", "rev-vdW-DF2": 4.5, "r²SCAN+rVV10": 5.25, "optB88-vdW": 4.4, "RPBE": 6.76, "range": "2.36 eV, 45% of their mean size (0.85 eV without RPBE)", "signs": "agree"}, "desorption": {"about": "Whole, by detailed balance with an ideal gas, assuming that every collision sticks with no barrier, on 15 sites a nm². It may react sooner. The adsorbate's atoms vibrate harmonically on a rigid slab, with imaginary modes and those under 50 cm⁻¹ raised to that, which understates the entropy of what is loosely bound.", "°C": [200, 300, 400], "rev-vdW-DF2_zero_point_change_on_adsorbing_eV": -0.06, "free_energy_of_adsorption_at_10_Pa_eV": {"rev-vdW-DF2": [-0.75, -0.45, -0.16], "r²SCAN+rVV10": [-0.87, -0.57, -0.28], "optB88-vdW": [-0.82, -0.53, -0.24], "RPBE": [0.61, 0.91, 1.2]}, "log10_rate_constant_per_s": {"rev-vdW-DF2": [-4.1, -0.1, 2.6], "r²SCAN+rVV10": [-5.3, -1.2, 1.7], "optB88-vdW": [-4.9, -0.8, 2.0], "RPBE": [10.4, 11.8, 12.8], "range": [15.7, 13.0, 11.1], "range_without_RPBE": [1.2, 1.1, 0.9]}}, "in_rev-vdW-DF2": {"bonded": "Si to 2 Sc; H to 1 Sc (×2); C to 1 Sc (×2)", "bonds_to_the_slab_Å": {"Si6–Sc(s)": [2.73, 2.73], "H7–Sc(s)": [1.99], "H8–Sc(s)": [1.99], "C12–Sc(s)": [2.62], "C14–Sc(s)": [2.62]}, "own_bonds_Å": {"C1–C5": 1.56, "C5–Si6": 1.97, "Si6–H7": 1.71, "Si6–H8": 1.71, "Si6–H9": 1.51, "C5–C10": 1.5, "C10–C12": 1.37, "C12–C14": 1.46, "C5–C16": 1.5, "C14–C16": 1.37}, "bader_charge_e": -1.18, "bader_charges_e": {"C1": 0.04, "C5": -0.5, "Si6": 1.65, "C10": -0.09, "C12": -0.17, "C14": -0.17, "C16": -0.09}, "work_function_eV": {"clean": 2.93, "with_it": 3.29}, "d_band_centre_of_the_bonded_atoms_when_clean_eV": 1.38, "largest_move_of_a_slab_atom_Å": 0.14, "wavenumbers_cm-1": "63 69 81 110 157 181 204 261 297 302 327 394 477 543 579 669 708 713 746 793 809 830 846 868 868 944 974 997 1043 1048 1060 1101 1161 1163 1223 1254 1291 1335 1357 1422 1436 1443 1480 2045 2928 3001 3013 3023 3024 3107 3108", "poses_and_their_eV_above_it_on_the_structures_mesh": [["Si to 2 Sc; H to 1 Sc (×2); C to 1 Sc (×2)", 0.0], ["Si to 2 Sc; H to 1 Sc (×2); C to 1 Sc (×4)", 0.09], ["Si to 2 Sc and 1 Si; H to 1 Sc (×2); C to 1 Sc (×3); C to 2 Sc", 0.23]], "structure_Å": "C1 0.00 0.00 4.64; H2 0.69 -0.63 5.22; H3 0.17 1.05 4.90; H4 -1.03 -0.26 4.90; C5 0.23 -0.22 3.11; Si6 -1.05 0.97 2.19; H7 -2.23 -0.27 2.07; H8 0.08 2.24 2.07; H9 -1.80 1.66 3.30; C10 1.68 0.04 2.80; H11 2.15 1.01 2.96; C12 2.31 -1.13 2.48; H13 3.39 -1.29 2.36; C14 1.32 -2.21 2.48; H15 1.57 -3.27 2.37; C16 0.10 -1.68 2.80; H17 -0.83 -2.23 2.96; Sc(s) -0.10 2.44 0.10; Sc(s) -2.45 -0.10 0.10; Sc(s) 2.85 -0.20 0.09; Sc(s) 0.43 -2.82 0.09"}, "run_times": ["a search for a fragment's poses with the learned potential PET-MAD (81 atoms): 1,088 s on 16 vCPUs (Intel Xeon).", "relaxations with a learned potential, and not DFT (81 atoms): 37 s on one shared H100.", "rev-vdW-DF2 relaxation of a slab, 6 runs (64 to 81 atoms): 66 to 960 s each on 16 vCPUs (AMD EPYC, Intel Xeon).", "rev-vdW-DF2 single point on a slab, with a search for lower electronic states, 4 runs (64 to 81 atoms): 26 to 712 s each on 16 vCPUs (AMD EPYC, Intel Xeon).", "r²SCAN+rVV10 single point on a slab, with a search for lower electronic states, 2 runs (64 to 81 atoms): 99 to 159 s each on 16 vCPUs (AMD EPYC, Intel Xeon).", "optB88-vdW single point on a slab, with a search for lower electronic states, 2 runs (64 to 81 atoms): 34 to 116 s each on 16 vCPUs (AMD EPYC).", "RPBE single point on a slab, with a search for lower electronic states, 2 runs (64 to 81 atoms): 36 to 48 s each on 16 vCPUs (AMD EPYC, Intel Xeon).", "rev-vdW-DF2 force constants of an adsorbate by finite differences in the DFT code, 3 runs (81 atoms): 425 to 927 s each on 16 vCPUs (AMD EPYC, Intel Xeon)."]}